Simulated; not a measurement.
{"material": "amorphous Ge₂₅Sb₁₄Ga₆Se₅₅", "nominal_atomic_percent": {"Ga": 6.0, "Ge": 25.0, "Sb": 14.0, "Se": 55.0}, "how_its_cells_were_made": "A learned potential (a NEP) cooled 6 melts of about 100 atoms (starting temperature 1200 K) at 0.7 K/ps, under 0.3 GPa, and another, PET-MAD, annealed them. VASP, in r²SCAN+rVV10 without spin, then relaxed each glass's atoms and volume at 0 K. The melts were cooled under a load, which was chosen to bring six trial glasses near their measured densities. So fast a quench leaves more disorder than a real glass has, and the composition may really crystallise or unmix.", "cell": "Number 4 of 6. One cell's values scatter about the glass's.", "atoms_in_the_cell": {"Ga": 6, "Ge": 25, "Sb": 14, "Se": 55}, "structure": {"method": "A learned potential's quench, last relaxed in r²SCAN+rVV10 by our DFT code.", "cubic_cell_side_angstrom": 14.07, "positions_angstrom": {"Ga": [[12.67, 2.84, 4.67], [12.87, 4.52, 12.39], [0.41, 7.29, 10.34], [6.68, 14.02, 10.29], [6.43, 10.53, 9.06], [10.72, 3.99, 1.64]], "Ge": [[3.37, 12.24, 7.83], [4.22, 2.7, 4.15], [0.83, 0.85, 8.24], [10.64, 11.89, 13.55], [9.87, 10.78, 5.39], [0.69, 3.13, 1.63], [10.74, 13.26, 5.43], [1.55, 3.67, 10.57], [2.7, 8.91, 8.28], [10.25, 7.03, 13.66], [4.9, 5.72, 12.53], [2.46, 0.21, 11.26], [7.16, 13.56, 6.89], [7.82, 12.24, 3.35], [5.45, 5.64, 1.95], [2.65, 4.34, 12.73], [9.39, 1.23, 4.42], [10.14, 2.49, 7.93], [1.67, 8.66, 2.08], [7.4, 3.88, 10.13], [12.89, 13.43, 11.46], [7.77, 7.68, 11.07], [0.1, 11.49, 0.14], [2.18, 8.82, 13.14], [4.72, 12.06, 5.14]], "Sb": [[7.76, 7.07, 0.88], [12.88, 4.73, 8.12], [8.66, 9.61, 1.9], [10.21, 7.62, 7.7], [4.26, 11.38, 1.18], [13.26, 10.0, 6.85], [8.19, 10.68, 13.28], [5.84, 1.05, 1.52], [0.6, 13.09, 4.95], [5.89, 5.53, 5.84], [5.3, 1.88, 12.89], [11.98, 0.77, 0.74], [2.2, 5.81, 5.08], [11.26, 7.39, 3.82]], "Se": [[12.51, 10.98, 12.25], [6.18, 8.38, 12.65], [6.74, 11.2, 6.67], [12.86, 12.82, 6.88], [9.7, 8.91, 11.92], [4.01, 3.83, 6.42], [0.45, 9.48, 9.42], [2.83, 2.15, 13.75], [9.45, 14.03, 7.49], [6.32, 4.28, 0.01], [12.67, 6.99, 6.72], [2.14, 10.51, 6.39], [11.09, 8.75, 1.35], [0.18, 14.02, 13.47], [9.59, 1.89, 2.06], [7.43, 13.16, 1.05], [4.31, 7.33, 4.8], [0.63, 5.04, 13.95], [5.85, 10.62, 3.32], [12.83, 4.43, 2.83], [6.38, 0.04, 4.7], [10.71, 10.18, 7.92], [9.09, 7.61, 5.36], [4.84, 13.45, 11.8], [0.12, 8.52, 0.23], [5.2, 4.68, 10.2], [10.59, 0.07, 12.6], [0.65, 7.68, 3.92], [2.85, 2.04, 9.41], [13.42, 2.78, 10.78], [2.24, 11.15, 12.79], [2.26, 0.52, 6.16], [13.31, 0.82, 3.55], [1.26, 5.47, 8.83], [5.68, 0.69, 8.23], [4.13, 10.55, 9.7], [2.64, 4.41, 2.87], [8.09, 1.82, 11.16], [9.34, 5.67, 2.66], [7.26, 8.24, 8.83], [1.51, 12.77, 9.41], [12.01, 10.1, 4.32], [10.4, 3.25, 5.48], [2.6, 7.39, 11.35], [10.9, 3.61, 13.36], [3.62, 8.0, 0.86], [12.42, 6.58, 11.19], [3.67, 13.75, 2.05], [7.98, 11.99, 10.15], [6.42, 4.04, 3.7], [8.1, 3.85, 7.85], [2.18, 10.89, 2.69], [8.81, 5.54, 11.23], [0.18, 3.4, 6.34], [11.41, 12.46, 1.68]]}}, "density": {"method": "The volume that VASP's r²SCAN+rVV10 gave after the learned potential's quench.", "known_error": "It was about 4% under the measured density in 32 chalcogenide glasses and films.", "g_per_cm3": 4.94}, "thermal_conductivity": {"method": "Calculated by the harmonic theory of Allen and Feldman, in r²SCAN+rVV10 without spin, by our plane-wave PAW DFT code. That relaxed the cell's atoms again at its volume, to 0.003 eV/Å, and found its force constants by perturbation theory, at 420 eV and Γ. They were interpolated to 4×4×4 wavevectors, with the long-ranged forces of the Born charges. A mode's diffusivity sums its couplings to the others by the heat flux, and we gave that sum's delta function a Gaussian's standard deviation of 0.4 meV, which is four spacings of the lower half of the modes. The modes have Bose–Einstein statistics, and the structure is frozen at every temperature. Anharmonicity, the long free paths of sound waves, any electrons' heat and a film's interfaces are left out.", "known_error": "It usually reads low, and it failed its check on changes. For about 35 chalcogenide glasses and films at room temperature, it gave a median of about 0.75 of the measured value, and 0.6 to 1.15 for eight in ten. Most bulk selenides read about 0.7, as did Ge₂Sb₂Te₅, the best-measured film, while one laboratory's films and two Te-rich glasses mostly read high. It followed the changes among bulk Ge–Ga–Se glasses, but among like tellurides it did worse than assuming none. Other temperatures are unchecked, and many such glasses soften or crystallise below 600 K.", "at_300_k_w_per_m_k": 0.184, "along_x_y_and_z_at_300_k_w_per_m_k": [0.174, 0.2, 0.179], "by_temperature_w_per_m_k": {"100 K": 0.162, "150 K": 0.175, "200 K": 0.18, "250 K": 0.183, "300 K": 0.184, "400 K": 0.186, "500 K": 0.187, "600 K": 0.187}}, "dielectric_response": {"method": "Perturbation theory in r²SCAN+rVV10 by our DFT code, on one shifted k-point, with the ions' part from the harmonic modes at Γ. One soft mode can dominate that part in a cell.", "known_error": "These weren't checked against measurements, and defect levels in a quenched cell's gap can inflate them. In 99 chalcogenide cells the electronic constant was a median 6% above that of a method in VASP, and the static one 9%. In this cell, the program warned that the k-points may be too few for this response.", "electronic_dielectric_constant": 10.5, "static_dielectric_constant": 24.4, "mean_born_charges_e": {"Ga": 2.7, "Ge": 2.26, "Sb": 3.03, "Se": -2.09}}, "run_times": ["r²SCAN+rVV10 relaxation, perturbation theory with a field and Allen–Feldman sums in our DFT code (100 atoms): 3,753 s on 16 vCPUs (AMD EPYC)."]}